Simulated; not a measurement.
{"formula": "Ti2MnCo9", "space_group": "R3m", "property": "Bader charges", "method": {"name": "r²SCAN, with Bader's analysis of the density", "program": "our DFT code", "known_error": "In our tests on over 100 crystals, our DFT code's and VASP's mean charges of an element differed by 0.01 e in the median, and by about 0.3 e at most, in perchlorates, where our DFT code's match a calculation with all the electrons."}, "notes": ["Sites are numbered by element in the order of the structure's list, and are given only where an element's atoms differ by 0.05 e or more.", "A Bader charge is not an oxidation state: in a salt it's usually smaller, and in an alloy it also counts how the atoms share the space.", "Our own script averages the atoms' charges, and gives any maximum of the density on a bond between two like atoms of a non-metal or metalloid to those atoms.", "Electrons between the atoms, as in an electride, count as an atom's unless the density has a maximum there.", "The remaining notes are on the crystal's structure and ground state.", "r²SCAN puts the magnetic metals Cr, Fe and Co too low in energy beside many of their compounds, so one that has been made can seem unstable, most of all where that element is among its competing phases.", "r²SCAN can give a metal moments that are too large, or that the real one lacks, and can choose the wrong order."], "values": {"mean_charges_e": {"Ti": 1.36, "Mn": 0.53, "Co": -0.36}, "charges_of_unlike_sites_e": {"Ti1": 1.39, "Ti2": 1.33, "Co1": -0.37, "Co2": -0.27, "Co3": -0.44}, "mean_basin_volumes_Å3": {"Ti": 9.1, "Mn": 10.6, "Co": 12.4}}, "structure": {"cell": {"a": 5.061, "c": 18.969}, "sites": [["Ti", "3a", 0, 0, 0], ["Ti", "3a", 0, 0, 0.2322], ["Mn", "3a", 0, 0, 0.4374], ["Co", "9b", 0.1632, 0.8368, 0.5549], ["Co", "9b", 0.1646, 0.8354, 0.7828], ["Co", "9b", 0.174, 0.826, 0.3339]], "relaxed_in": "r²SCAN", "starting_structure": "a calculated one, made by putting other elements into a structure from the Materials Project or the Crystallography Open Database and relaxing it with the learned potential PET-OMat"}, "ground_state": {"method": "r²SCAN", "program": "our DFT code", "energy_above_hull_meV_per_atom": 152, "magnetic_order": "ferrimagnetic"}, "run_times": {"this_property": ["Our DFT code, r²SCAN single point with Bader charges (12 atoms, 700 k-points, spin-polarised): 96 s on 16 vCPUs (Intel Xeon)."]}}